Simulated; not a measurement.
{"formula": "Ni8GeSi7", "space_group": "P-1", "property": "lattice thermal conductivity", "of": {"temperature_K": 600}, "method": {"name": "the phonons' Boltzmann equation with three-phonon, four-phonon and isotope scattering but none by electrons, and wave-like tunnelling between branches, on forces from r²SCAN", "program": "The DFT code, phono3py 4.13 and FourPhonon 1.3, with our own scripts for the force constants", "known_error": "In our test on six metals, against the lattice's part in published calculations that have the electrons' scattering, three came within 15% and three were about 2 to 4 times too high, and four carbides and nitrides that we checked for their high values were 4 to 9 times too high."}, "notes": ["The conductivity is the ordered model's. Scattering by disorder is left out, so the disordered alloy's may be several times lower, above all where it mixes unlike masses.", "The conductivity is a mean over directions, for the perfect lattice as it is at 0 K, whether or not that survives to this temperature.", "The force constants were fitted to the forces in 142 randomly displaced supercells, without the long-range forces of Born charges, which need a gap.", "In r²SCAN the crystal has no gap, or one of under 0.1 eV. Heat that electrons carry, which is most of a good metal's, is left out, and so is their scattering of phonons. In our test, InAs, InSb and black phosphorus, whose calculated gaps are under 0.1 eV, came within 13% of their measured conductivities. Cu, TiC and θ-TaN came within 15% of the lattice's part in published calculations that have that scattering, but W was 4 times as high. Al was about 2 to 3.5 times as high as published even without it. TiN, HfN, TaC and NbC, which were checked for their high values, were 4 to 9 times as high as published lattice parts.", "The strongest bonds set the cubic forces' share, which says little of a loosely held atom.", "The carriers' medians are weighted by the heat that each mode carries, and that of the free path needn't be the product of the other two. These medians follow whichever modes still carry the heat, so more scattering can raise them.", "Branches are counted from the lowest at each wavevector.", "The phonons' mesh has 125 wavevectors, and a listed mode's share of the heat is that of all its equivalent wavevectors together. The modes nearest Γ also stand for the longer waves that the mesh misses, so their shares, and those of the lowest frequencies, depend on the mesh.", "Tunnelling between branches is in the conductivity, and is left out of the shares of the heat and of the medians.", "The grains' walls are taken to scatter every phonon. The values by axis within one grain have the bulk crystal's tunnelling.", "This cell is nearly made up of copies of a smaller one, whose branches it folds together, so tunnelling's share isn't settled. In our test, on structures that a learned potential relaxed and with its forces, practically pure MgO, Si and AlN in cells of 16 to 64 atoms got 11 to 25% less conductivity than in their own cells, and up to 22% of it counted as tunnelling, against under 1%.", "An element's sites are numbered in the order in which the structure lists them.", "The heat capacity and the diffusivity too are the vibrations' alone.", "The supercells' electrons are smeared by 0.2 eV, which weakens any anomaly that comes from the Fermi surface.", "Wavevectors q are in the reciprocal axes of the conventional cell."], "values": {"conductivity_W_per_m_K": 3.8, "conductivity_by_axis_W_per_m_K": {"a": 3.9, "b": 3.8, "c": 3.8}, "principal_conductivities_W_per_m_K": [3.6, 3.8, 4.0], "isotopically_pure_conductivity_W_per_m_K": 3.8, "conductivity_in_100_nm_grains_W_per_m_K": 3.1, "conductivity_by_axis_within_one_100_nm_grain_W_per_m_K": {"a": 3.2, "b": 3.1, "c": 3.0}, "frequency_below_which_heat_is_carried_in_100_nm_grains_cm-1": {"50%": 75, "90%": 149}, "percent_of_heat_by_the_lowest_three_branches_in_100_nm_grains": 70, "lattice_thermal_diffusivity_mm2_per_s": 1.1, "isochoric_heat_capacity_MJ_per_m3_K": 3.32, "heat_carriers": {"median_free_path_nm": 18, "median_speed_km_per_s": 3.8, "median_lifetime_ps": 4.6, "percent_of_heat_capacity_that_carries_half_the_heat": 0.55}, "frequency_below_which_heat_is_carried_cm-1": {"50%": 73, "90%": 137}, "percent_of_heat_by_frequency_cm-1": {"0 to 40": 15, "40 to 60": 17, "60 to 80": 29, "80 to 100": 11, "100 to 120": 12, "120 to 140": 6, "140 to 160": 3, "160 to 180": 2, "over 180": 4}, "percent_of_heat_by_branch": {"1": 28, "2": 21, "3": 27, "4": 4, "5": 3, "6": 2, "7 to 96": 15}, "modes_that_carry_the_most_heat": [{"branch": 3, "at": "q = (0, 0, 1/5)", "equivalent_wavevectors": 2, "frequency_cm-1": 59, "speed_km_per_s": 5.6, "lifetime_ps": 15, "percent_of_heat": 4.3}, {"branch": 3, "at": "q = (0, 1/5, −1/5)", "equivalent_wavevectors": 2, "frequency_cm-1": 73, "speed_km_per_s": 6.8, "lifetime_ps": 6.8, "percent_of_heat": 3.1}, {"branch": 3, "at": "q = (1/5, 0, 0)", "equivalent_wavevectors": 2, "frequency_cm-1": 73, "speed_km_per_s": 6.9, "lifetime_ps": 6.5, "percent_of_heat": 3.0}, {"branch": 3, "at": "q = (0, 1/5, 0)", "equivalent_wavevectors": 2, "frequency_cm-1": 73, "speed_km_per_s": 6.8, "lifetime_ps": 6.5, "percent_of_heat": 2.9}, {"branch": 3, "at": "q = (1/5, 0, −1/5)", "equivalent_wavevectors": 2, "frequency_cm-1": 73, "speed_km_per_s": 6.9, "lifetime_ps": 6.1, "percent_of_heat": 2.9}, {"branch": 1, "at": "q = (1/5, 0, −1/5)", "equivalent_wavevectors": 2, "frequency_cm-1": 35, "speed_km_per_s": 3.9, "lifetime_ps": 15, "percent_of_heat": 2.3}, {"branch": 1, "at": "q = (1/5, 0, 0)", "equivalent_wavevectors": 2, "frequency_cm-1": 34, "speed_km_per_s": 3.9, "lifetime_ps": 15, "percent_of_heat": 2.2}, {"branch": 1, "at": "q = (0, 1/5, −1/5)", "equivalent_wavevectors": 2, "frequency_cm-1": 33, "speed_km_per_s": 3.8, "lifetime_ps": 14, "percent_of_heat": 2.0}], "heat_capacity_weighted_anharmonic_linewidth_percent_of_frequency": 2.4, "cubic_forces_at_classical_thermal_displacements_percent_of_harmonic": 25, "four_phonon_percent_of_heat_carrying_phonons_scattering": 5, "tunnelling_percent_of_conductivity": null}, "structure": {"cell": {"a": 7.595, "b": 7.601, "c": 8.454, "alpha": 114.23, "beta": 114.23, "gamma": 94.96}, "sites": [["Ni", "2i", 0.0291, 0.3311, 0.3689], ["Ni", "2i", 0.0925, 0.2785, 0.8823], ["Ni", "2i", 0.164, 0.9787, 0.6308], ["Ni", "2i", 0.2211, 0.9097, 0.1235], ["Ni", "2i", 0.2841, 0.593, 0.8788], ["Ni", "2i", 0.343, 0.5288, 0.375], ["Ni", "2i", 0.4124, 0.2215, 0.1267], ["Ni", "2i", 0.4712, 0.161, 0.625], ["Ge", "2i", 0.0529, 0.6401, 0.3746], ["Si", "2i", 0.1126, 0.1919, 0.1249], ["Si", "2i", 0.1389, 0.0536, 0.3737], ["Si", "2i", 0.1954, 0.611, 0.1238], ["Si", "2i", 0.3077, 0.8912, 0.8758], ["Si", "2i", 0.3594, 0.4432, 0.6238], ["Si", "2i", 0.3886, 0.3074, 0.8754], ["Si", "2i", 0.447, 0.8625, 0.6262]], "relaxed_in": "r²SCAN", "starting_structure": "an ordered model of a disordered alloy, made by putting other elements into a structure from the Materials Project or the Crystallography Open Database and relaxing it with the learned potential PET-OMat"}, "ground_state": {"method": "r²SCAN", "program": "dft", "energy_above_hull_meV_per_atom": 12, "magnetic_order": "none"}, "notes_on_the_results": {"notes": ["The direction of the lowest principal value lies 8° from the normal to a and b.", "The conductivity would be 5% higher without four-phonon scattering, and unchanged in the relaxation-time approximation.", "Our own correction for the longest sound waves, which phono3py's mesh samples poorly, gives 17% of the conductivity.", "Tunnelling isn't calculated again for the mean values without four-phonon scattering, with one isotope of each element and in grains, but is held at 0.63 W/(m K).", "By the fitted force constants, the lowest optical mode at Γ is 123 cm⁻¹, with 58% of its kinetic energy on Ni (23% on Ni1 and 19% on Ni2), 28% on Ge and 14% on Si; and the lowest mode of the waves that double the cell, at q = (0, 1/2, 0), is 77 cm⁻¹, moving the atoms mostly along c, with 66% of its kinetic energy on Ni (15% on Ni3 and 14% on Ni4) and 27% on Si.", "A separate calculation of its harmonic spectrum, by frozen waves, found no imaginary mode at its own wavevectors."]}, "run_times": {"this_property": ["Drawing of randomly displaced supercells: 7 s on 4 vCPUs (AMD EPYC).", "r²SCAN single point, 146 runs: from 54 s (96 atoms, 18 k-points) to 3.6 min (160 atoms, 18 k-points) on 16 vCPUs (AMD EPYC), summing to 4.5 h.", "phono3py and FourPhonon, phonon Boltzmann transport with three-phonon scattering and randomly sampled four-phonon processes, after a fit of force constants to given forces (32 atoms, 125 three-phonon q-points): 51 min on 32 vCPUs (AMD EPYC).", "Together these used 100 vCPU-hours."]}}